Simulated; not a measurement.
{"formula": "AgVO3", "space_group": "Cm", "property": "point defect", "of": {"defect": "Fe on V's site", "site": ["V", "2a", 0.4205, 0, 0.6383]}, "method": {"name": "DD-RSH-CAM supercell at one k-point, with the atoms held where r²SCAN left them after a search in PBEsol, and corrected for its size", "program": "VASP 6.6.1, with our DFT code for the band gap and the permittivities, and pydefect 0.10.1 for the correction", "known_error": "Only four levels of V to Ni in semiconductors were checked, which were 0.5 eV from measured ones on average and up to 1.2."}, "notes": ["VASP then ran DD-RSH-CAM on six of the defect's structures and on the perfect cell, with the atoms held. Those are the states that were stable in r²SCAN or might become so, with any other spin that lay lowest in PBEsol but that neither of the two could hold, and the hybrid hasn't tested any other charge. The valence-band top is the perfect cell's highest level, moved by r²SCAN's step from its k-point to the true top, and the gap of 3.7 eV is DD-RSH-CAM's by our DFT code. DD-RSH-CAM's share of exact exchange falls from 100% at short range to 16% at long range, which is the inverse of the crystal's electronic permittivity, and is half way between at 0.3 Å. Where a band edge is made of d levels whose shell isn't full, DD-RSH-CAM's gap can be far too wide: by 1 to 3 eV in the monoxides from MnO to NiO (Liu et al., 2020, J. Phys.: Condens. Matter 32, 015502). In our tests it is 0.7 eV too wide in TiO₂, whose shell is empty, and in LiCoO₂, whose cobalt has no moment, it is 6.5 eV where HSE06 gives 4.2.", "The remaining notes are on the crystal's structure and ground state.", "r²SCAN puts Cu's and Ag's filled d levels too high, so such a compound's gap is typically 0.8 to 1.5 eV too narrow, and can close."], "caution": "Some of these results are doubtful; see the notes after them.", "structure": {"cell": {"a": 18.106, "b": 3.553, "c": 8.012, "beta": 104.64}, "sites": [["Ag", "2a", 0, 0, 0], ["Ag", "2a", 0.0988, 0, 0.7311], ["Ag", "2a", 0.2973, 0, 0.9079], ["Ag", "2a", 0.5508, 0, 0.3697], ["V", "2a", 0.2294, 0, 0.4303], ["V", "2a", 0.4205, 0, 0.6383], ["V", "2a", 0.6772, 0, 0.0944], ["V", "2a", 0.8719, 0, 0.3021], ["O", "2a", 0.1428, 0, 0.4645], ["O", "2a", 0.2005, 0, 0.1529], ["O", "2a", 0.2894, 0, 0.6247], ["O", "2a", 0.3601, 0, 0.3651], ["O", "2a", 0.4279, 0, 0.8517], ["O", "2a", 0.5129, 0, 0.6302], ["O", "2a", 0.5852, 0, 0.104], ["O", "2a", 0.6712, 0, 0.8814], ["O", "2a", 0.7389, 0, 0.3607], ["O", "2a", 0.8126, 0, 0.1024], ["O", "2a", 0.8989, 0, 0.575], ["O", "2a", 0.9587, 0, 0.27]], "relaxed_in": "r²SCAN", "starting_structure": "a calculated one from the Materials Project"}, "values": {"host_band_gap_eV": 3.75, "stable_charges": null, "transition_levels": [{"charges": "0/-1", "above_valence_band_eV": null, "below_conduction_band_eV": null}, {"charges": "-1/-2", "above_valence_band_eV": null, "below_conduction_band_eV": null}, {"charges": "-2/-3", "above_valence_band_eV": null, "below_conduction_band_eV": null}]}, "ground_state": {"method": "r²SCAN", "program": "our DFT code", "energy_above_hull_meV_per_atom": 0, "magnetic_order": "none"}, "notes_on_the_results": {"notes": ["Charges from +3 to −3 were calculated, in a supercell of 80 atoms whose images lie 10.5 Å apart. There, at one mean-value k-point, away from Γ, VASP relaxed 35 defect structures with PBEsol, and then, with r²SCAN, the best at each charge that the defect held. A relaxation stops, often at its first step in the second functional, once it is predicted to gain under 4 meV more in the first or 8 meV in the second, and that gain is counted. One that runs out of steps may have up to 50 meV left. The size correction (after Kumagai and Oba) uses a static permittivity of 11 to 22 by axis. Of three sites it is on the one that is lowest at a charge of −3, by 0.06 and 0.24 eV in PBEsol. Its other charges were started only there, and on another site its levels may differ. Of the four sites that V has, only three were calculated.", "A charge of +3 isn't counted, since its last carriers may belong to the host, and stay near the defect only in so small a cell. But it may be a real state of the defect.", "As the Fermi level rises through the gap, the defect's charge seems to go from +3 to 0, then −1, then −2, then −3. (+3/0) isn't settled: at a charge of +2, a further electron may well be held like the one before it, but this method can't show by how much. The charge of 0 may not be stable at all, since the state at a charge of +1 may lie lower. (0/−1) isn't settled, and came out 0.79 eV above the valence-band top and 2.96 eV below the conduction-band bottom. (−1/−2) isn't settled, and came out 1.83 eV above the valence-band top and 1.92 eV below the conduction-band bottom. (−2/−3) isn't settled, and came out 1.98 eV above the valence-band top and 1.77 eV below the conduction-band bottom.", "Counting from the valence-band top, the study from r²SCAN's energies, in HSE06's gap of 2.9 eV, has (0/−1) at 1.41 eV; (−1/−2) at 1.92 eV. That puts (0/−1) 1.45 eV and (−1/−2) 0.93 eV below HSE06's conduction-band bottom.", "At a charge of −3, with four unpaired electrons and 71% of the atoms' spin on one Fe, it has 4 O at 1.83 to 1.96 Å, where V had 4 O at 1.68 to 1.86 Å. At a charge of −2, with five unpaired electrons and 87% of the atoms' spin on one Fe, it has 4 O at 1.84 to 1.97 Å, where V had 4 O at 1.68 to 1.86 Å. At a charge of −1, with four unpaired electrons and 83% of the atoms' spin on one Fe, it has 6 O at 1.76 to 2.14 Å, where V had 5 O at 1.68 to 2.19 Å. At a charge of 0, with three unpaired electrons and 69% of the atoms' spin on one Fe, it has 6 O at 1.73 to 2.09 Å, where V had 5 O at 1.68 to 2.19 Å. At a charge of +3, with two unpaired electrons and 41% of the atoms' spin on one Fe, it has 6 O at 1.73 to 2.08 Å, where V had 5 O at 1.68 to 2.19 Å.", "At a charge of +3, DD-RSH-CAM leaves a force of 6.5 eV/Å, net of any in the perfect cell, on an atom, so that state might gain up to some tenths of an eV by relaxing.", "Where Fe has a partly filled d or f shell, its levels are less sure, since its structures and spins come from semilocal functionals, and a hybrid too can misplace such a shell. At a charge of +3 the host's own atoms have taken moments in the hybrid, which the runs without spin lack. That can make it far too stable, so these levels and energies can't be trusted.", "These further numbers aren't settled. By DD-RSH-CAM's own states, at +3, 0, −1, −2 and −3, (+3/0) lies 0.46 eV above the valence-band top.", "No charge more positive than +3 was calculated, though it may reach one, so a level may be missing. Only the nearest neighbours are listed, so longer bonds may be left out."]}, "run_times": {"this_property": ["Our DFT code, r²SCAN DFPT permittivity and Born charges with their ground state (20 atoms, 80 k-points, further k-points of its own for the field's response): 3.0 min on 4 vCPUs (Intel Xeon).", "Our DFT code, RPA@r²SCAN dielectric matrix at one q-point with its ground state (20 atoms, 3 k-points, 1,040 empty bands, 150 eV screening cutoff): 18 s on 16 vCPUs (AMD EPYC).", "Our DFT code, DD-RSH-CAM single point (20 atoms, 60 k-points): 2.0 min on 16 vCPUs (AMD EPYC).", "Our DFT code, DD-RSH-CAM's screened stand-in single point with band energies (20 atoms, 60 k-points, bands at 4 k-points): 5.4 min on 16 vCPUs (AMD EPYC).", "Our DFT code, r²SCAN single point (20 atoms, 60 k-points): 25 s on 4 vCPUs (AMD EPYC).", "Our DFT code, HSE06 single point with band energies (20 atoms, 60 k-points, bands at 4 k-points): 3.6 min on 16 vCPUs (AMD EPYC).", "Our DFT code, r²SCAN single point with band energies (20 atoms, 96 k-points, bands at 4 k-points): 27 s on 4 vCPUs (AMD EPYC).", "Our DFT code, r²SCAN DFPT Γ-point phonons, permittivity and Born charges with their ground state (20 atoms, 80 k-points, further k-points of its own for the field's response): 7 s on one H100 GPU.", "pydefect, finite-size charge corrections, 44 runs: 2 to 3 s each on 4 vCPUs, summing to 1.8 min.", "Its runs, timed or not, include those on the perfect crystal, and the semilocal search for the defect's structures."]}}